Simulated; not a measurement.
{"formula": "TbCuS2", "space_group": "P2_1/c", "property": "surface energy and band edges", "of": {"face": "(0 1 0)", "termination": "Tb, with S at 0.46 Å beneath it as cut"}, "method": {"name": "r²SCAN on a slab, with HSE06 for the band edges that are marked so", "program": "our DFT code", "known_error": "In our tests on ten faces, ionisation energies were on average 0.4 eV off in HSE06 and 0.8 in r²SCAN, and up to 1.1 and 1.7 too low (MgO), and seven faces' affinities 0.3 and 0.4 eV off on average, and up to 0.9 and 1.2; the surface energy is untested."}, "notes": ["The band edges leave out the 4f levels of Tb, which may really lie in the gap and set the ionisation energy or the affinity.", "The slab is bare and stoichiometric. A learned potential (PET-OMat) chose its cut and starting positions, from which r²SCAN relaxed it, with its middle held. A reconstruction may have been missed.", "The remaining notes are on the crystal's structure and ground state.", "Tb is calculated as trivalent, with its 4f electrons held in the core, so their moment and levels are left out. Its PAW file is pslibrary's, regenerated with an added f projector that was set by agreement with VASP.", "r²SCAN puts Cu's and Ag's filled d levels too high, so such a compound's gap is typically 0.6 to 1.1 eV too narrow, and can close."], "caution": "The crystal's structure or ground state is in some doubt; see the notes after the results.", "structure": {"cell": {"a": 6.382, "b": 7.006, "c": 6.731, "beta": 97.46}, "sites": [["Tb", "4e", 0.1932, 0.0492, 0.3019], ["Cu", "4e", 0.4174, 0.6574, 0.4459], ["S", "4e", 0.0762, 0.7266, 0.4975], ["S", "4e", 0.4108, 0.115, 0.7198]], "relaxed_in": "r²SCAN", "starting_structure": "a measured one from the Crystallography Open Database", "slab": {"atoms": 48, "thickness_A": 21.0, "surface_cell": {"a": 6.38, "b": 6.73, "gamma": 97.5}}}, "values": {"surface_energy_J_per_m2": 0.96, "ionisation_energy_eV": 3.63, "electron_affinity_eV": 2.14, "ionisation_energy_hse06_eV": 4.06, "electron_affinity_hse06_eV": 1.88, "gap_at_face_eV": 1.49, "tensile_surface_stress_averaged_over_directions_N_per_m": -1.1, "outer_atoms_move_out_from_slab_middle_A": {"Tb": -0.52}}, "ground_state": {"method": "r²SCAN", "program": "our DFT code", "energy_above_hull_meV_per_atom": 0, "magnetic_order_without_4f_moments": "none"}, "notes_on_the_results": {"notes": ["The cut breaks 14.1 Tb–S (2.77 to 2.84 Å) and 4.7 Cu–S (2.44 Å) bonds per nm², besides 9.4 Tb–Cu (3.19 to 3.28 Å) and 2.3 Cu–Cu (2.51 Å) contacts, for the two new faces together.", "The remaining notes are on the crystal's structure and ground state.", "Learned potentials relaxed some other structures of this formula and put them higher, and DFT didn't calculate them, so one may still be lower."]}, "run_times": {"this_property": ["The learned potential PET-OMat, first guess at the structure, which DFT may not use (16 atoms): 7 s on 4 vCPUs (AMD EPYC).", "The learned potential PET-OMat, screening and relaxations of candidate slabs, 3 runs (at most 128 atoms): from 51 s (1 face) to 5.5 min (14 faces) on 16 vCPUs (Intel Xeon), summing to 7.7 min.", "Our DFT code, r²SCAN relaxation in a fixed cell, 6 runs (cell with vacuum): from 24 s (48 atoms, 9 k-points, 4 steps) to 2.8 min (96 atoms, 6 k-points, 7 steps) on 16 vCPUs (Intel Xeon), summing to 7.6 min.", "Our DFT code, r²SCAN single point, 6 runs (cell with vacuum): from 17 s (32 atoms, 12 k-points) to 86 s (64 atoms, 6 k-points) on 16 vCPUs (Intel Xeon), summing to 5.4 min.", "Our DFT code, r²SCAN single point, 6 runs: from 33 s (16 atoms, 48 k-points) to 82 s (64 atoms, 2 k-points, cell with vacuum) on 4 vCPUs (Intel Xeon), summing to 5.1 min.", "Our DFT code, r²SCAN single point with band energies, 3 runs (cell with vacuum): from 81 s (48 atoms, 12 k-points, bands at 20 k-points) to 3.5 min (96 atoms, 6 k-points, bands at 14 k-points) on 16 vCPUs (Intel Xeon), summing to 6.6 min.", "Our DFT code, r²SCAN single point with band energies, 2 runs (16 atoms, bands at 1 k-point): 16 s (24 k-points) and 27 s (60 k-points) on 4 vCPUs (Intel Xeon).", "Our DFT code, HSE06 single point with band energies (16 atoms, 60 k-points, bands at 1 k-point): 5.3 min on 16 vCPUs (Intel Xeon).", "Our DFT code, HSE06 single point (64 atoms, 2 k-points, cell with vacuum): 85 min on 32 vCPUs (Intel Xeon).", "Our DFT code, HSE06 single point, 2 runs (32 atoms, 4 k-points, cell with vacuum): 7.3 to 8.2 min each on 16 vCPUs (Intel Xeon).", "Together these used 59 vCPU-hours.", "These runs were for 3 cuts of its faces together."]}}